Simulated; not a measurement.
{"formula": "Sr2ZnP2", "space_group": "Ibam", "property": "point defect", "of": {"defect": "Sr on Zn's site"}, "method": {"name": "DD-RSH-CAM supercell at one k-point, with the atoms held where r²SCAN+rVV10 left them after a search in PBEsol, and corrected for its size", "program": "VASP 6.6.1, with our DFT code for the band gap and the permittivities, and pydefect 0.10.1 for the correction"}, "notes": ["Charges from +2 to −2 were calculated, in a supercell of 50 atoms whose images lie 11.6 Å apart. There, at one mean-value k-point, away from Γ, VASP relaxed twelve defect structures with PBEsol, and then, with r²SCAN+rVV10, the best at each charge that the defect held. A relaxation stops, often at its first step in the second functional, once it is predicted to gain under 4 meV more in the first or 8 meV in the second, and that gain is counted. One that runs out of steps may have up to 50 meV left. The size correction (after Kumagai and Oba) uses a static permittivity of 14 to 21 by axis.", "An electron that might trap itself beside it wasn't sought. Only the nearest neighbours are listed, so longer bonds may be left out."], "caution": "The crystal's structure or ground state is in some doubt; see the notes after the results.", "values": {"host_band_gap_eV": 1.62, "stable_charges": [0], "transition_levels": []}, "structure": {"cell": {"a": 6.443, "b": 12.456, "c": 6.173}, "sites": [["Sr", "8j", 0.1912, 0.3594, 0], ["Zn", "4a", 0, 0, 0.25], ["P", "8j", 0.2089, 0.1109, 0]], "relaxed_in": "r²SCAN+rVV10", "starting_structure": "a calculated one from the Open Quantum Materials Database"}, "ground_state": {"method": "r²SCAN+rVV10", "program": "our DFT code", "energy_above_hull_meV_per_atom": 0, "magnetic_order": "none"}, "notes_on_the_results": {"notes": ["VASP then ran DD-RSH-CAM on one of the defect's structures and on the perfect cell, with the atoms held. Those are the states that were stable in r²SCAN or might become so, and the hybrid hasn't tested any other charge. The valence-band top is the perfect cell's highest level, moved by r²SCAN's step from its k-point to the true top, and the gap of 1.6 eV is DD-RSH-CAM's by our DFT code. DD-RSH-CAM's share of exact exchange falls from 100% at short range to 13% at long range, which is the inverse of the crystal's electronic permittivity, and is half way between at 0.4 Å.", "The defect is neutral at every Fermi level, with no level found in the gap. No positive state was found to be stable in the gap. No negative state was found to be stable in the gap.", "Counting from the valence-band top, the study from r²SCAN+rVV10's energies, in HSE06's gap of 1.4 eV, has no level in the gap.", "At a charge of 0, it has 4 P at 2.76 Å, 2 Zn at 3.16 Å and 4 Sr at 3.21 Å, where Zn had 4 P at 2.47 Å, 4 Sr at 3.07 Å and 2 Zn at 3.09 Å.", "The remaining notes are on the crystal's structure and ground state.", "At its size, the gap in r²SCAN+rVV10 is typically 20 to 40% too narrow, by our tests, and can be under half the real one."], "on_the_method": {"known_error": "This sort of defect wasn't checked systematically, but donors' levels deeper than 0.1 eV were 0.4 eV from measured ones on average, and anion vacancies' 0.2 eV."}}, "run_times": {"this_property": ["Our DFT code, r²SCAN DFPT permittivity and Born charges with their ground state (10 atoms, 96 k-points, further k-points of its own for the field's response): 22 s on 16 vCPUs (AMD EPYC).", "Our DFT code, RPA@r²SCAN dielectric matrix at one q-point with its ground state (10 atoms, 4 k-points, 1,033 empty bands, 150 eV screening cutoff): 28 s on 16 vCPUs (Intel Xeon).", "Our DFT code, DD-RSH-CAM single point (10 atoms, 75 k-points): 58 s on 16 vCPUs (Intel Xeon).", "Our DFT code, DD-RSH-CAM's screened stand-in single point with band energies (10 atoms, 75 k-points, bands at 1 k-point): 54 s on 16 vCPUs (Intel Xeon).", "Our DFT code, r²SCAN single point, 2 runs (10 atoms): 10 s (36 k-points) and 14 s (147 k-points) on 4 vCPUs (AMD EPYC).", "Our DFT code, r²SCAN single point with band energies, 2 runs (10 atoms, 36 k-points): 8 s (bands at 8 k-points) and 21 s (bands at 63 k-points) on 4 vCPUs (AMD EPYC).", "Our DFT code, HSE06 single point with band energies (10 atoms, 75 k-points, bands at 1 k-point): 2.1 min on 16 vCPUs (Intel Xeon).", "Our DFT code, r²SCAN single point with band energies (10 atoms, 75 k-points, bands at 4 k-points): 10 s on 4 vCPUs (Intel Xeon).", "Our DFT code, r²SCAN DFPT Γ-point phonons, permittivity and Born charges with their ground state (10 atoms, 96 k-points, further k-points of its own for the field's response): 40 s on 16 vCPUs (Intel Xeon).", "pydefect, finite-size charge corrections, 10 runs: 1 s each on 4 vCPUs (AMD EPYC), summing to 10 s.", "Its runs, timed or not, include those on the perfect crystal, and the semilocal search for the defect's structures."]}}